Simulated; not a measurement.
{"title": "A matched pair for the selective deposition of HfO₂: HfCl₄, with BuSH as the inhibitor, on Cu(111) and on Si₂N₂O", "precursor": "HfCl₄ [hafnium tetrachloride]", "inhibitor": "BuSH [butanethiol]", "co-reactant": "H₂O [water]", "series": ["Selective deposition: HfCl₄ [hafnium tetrachloride], after BuSH [butanethiol], on two surfaces. The first is bare Cu(111), and the second is each member in turn"], "method": "Plane-wave PAW DFT, on periodic slabs. Learned potentials quenched any glass and proposed the poses and paths, and r²SCAN+rVV10 refined the lowest, so it gives the structures, bond lengths and charges. The other functionals' energies are single points on those structures, with hybrids only where the slab has a gap. A lower pose or path may exist, and only a few sorts of first reaction were searched. On a layer those were up to three sorts at what is left of the surface, and one attack on the inhibitor.", "known_errors": "Such calculations failed our test of whether they predict a measured selectivity. A kinetic rule, which we fixed beforehand, turned their energies into a call of growth on one surface, on the other, or with no selectivity. It was right for 22 of 50 published cases (44%), where always saying “no selectivity” is right for 25. Of the 25 selective cases it got 6 and had 3 backwards, and it called 9 of the other 25 selective. Where all the functionals agreed it was right for 19 of 38. On 24 further cases it got 11, as does that same guess. This tests the slabs, the energies and that rule together, and says nothing of any one energy's accuracy. The simpler comparisons of rates that are given here weren't tested themselves, and neither they nor the methods' agreement should be read as a forecast of whether or where a film grows. Each surface is one small, ideal patch, which is taken to stay as it is. A rate is that of the most reactive site that was found, however scarce, so a face with few such sites can seem as reactive as one with many. Steps, grain boundaries, dirt, later reactions, the precursor's decomposition in the gas and the growth of nuclei are left out, so a ratio of first steps' rates isn't a film's selectivity. This method's transition states missed our check against measurements: r²SCAN+rVV10 put 18 of 19, mostly of small molecules on silicon and metals, lower against the gas than experiments do, and was off by 0.38 eV on average (76% of their mean size, or 3.7 decades in a rate at 250 °C), and rev-vdW-DF2 by 0.30 eV (59%). A second check judged r²SCAN+rVV10's mean errors by pass marks that we fixed beforehand. Its measurements are mostly of small molecules, and its desorptions mostly of weakly bound ones, near 200 K. The 55 free-energy barriers to desorption from metals were 22% off, mostly too high, which passes, but is no better than guessing one value for all (rev-vdW-DF2 was 30% off, mostly too low, and misses). Without Au and Ag r²SCAN+rVV10's error is 32%, which would miss. The 31 on bare oxides and graphite were 18% off, which passes (rev-vdW-DF2 was 29% off, and misses). The 20 prefactors of desorption were 1.5 decades off, mostly too high, which only just passes, but is no better than guessing one value for all. The 16 free-energy barriers to a first reaction on metals were 26% off, mostly too low, which misses (rev-vdW-DF2 was 26% off, mostly too low, and misses). The 14 free-energy barriers to a layer's decomposition on metals were 51% off, mostly too high, which misses, and is no better than guessing one value for all (rev-vdW-DF2 was 50% off, and misses). The worst was four times too high, in a perfect layer that left its fragments no free site, and 3 more layers gave no value. The 10 chances that a precursor reacts at a collision were 4.2 decades off, too high in 8, which misses, and is no better than guessing one value for all (rev-vdW-DF2 was 4.0 decades off, too high in 8, and misses). About half of those references are our estimates from the dose that saturates a face, whereas the calculation is for its best site. The 12 chances that H₂ or CH₄ reacts at a collision with a metal were 1.6 decades off, too high in 12, which passes (rev-vdW-DF2 was 1.0 decades off, too high in 10, and passes). The 43 full layers' densities were 27% off, which misses. On metals the outcome was right for 42 of 43 molecules that react on heating, and 18 of 27 that leave whole, which misses. Another 5 of its slowest cases hadn't ended. No rate was checked for a precursor of Mo, Ru or Hf, on a native oxide, or for any precursor on a layer. The Si₂N₂O slab isn't in its lowest form. The values here count from the slab as it was prepared, unless they say otherwise.", "definitions": "Energies are electronic ones, in eV, with no zero-point term. A binding energy, a top and a reaction energy count from the surface and the molecule apart, and are negative where they lie lower. A reaction's top is its highest saddle, or what stands in for one, and its products may lie higher still. Its barrier is that top above the whole molecule's bound state, as it's given. No barrier was searched between that state and the gas or a path's start, so the desorption barrier is taken as the binding's size. A reaction's values are those of the site where its path was followed, and its product may lie lower at another. A table of the fastest reaction's rates takes each method's own fastest at each temperature. But on a layer each reaction's way in from the gas was followed too, and gives the top where it's the harder step. A layer's loss counts from the intact layer, with any co-reactant apart. It's that of one of the better-held molecules, so a weaker one may go sooner, and the last ones later. A method that has no value for it is given r²SCAN+rVV10's in the fates. Those and the uptakes are a freshly dosed layer's, before any co-reactant. A star marks what is bound to the surface, and ·H a molecule or ligand that has taken up a hydrogen.", "rates": {"about": "Rates are by transition-state theory, from each named method's energies on r²SCAN+rVV10's structures, with a value for each temperature. The spread is the range of the methods' logarithms. rev-vdW-DF2 and optB88-vdW are close kin, so their agreement shows little. Gases are ideal, with their translation, rigid rotation, symmetry number and spin. Calculated vibrations are r²SCAN+rVV10's harmonic ones, of the whole molecule and of the surface's light atoms that it engages. A small imaginary one counts as real, and any under 50 cm⁻¹ is raised to that. Vibrations from the clean face are r²SCAN+rVV10's harmonic ones for the same sort of state without the inhibitor, so they leave out any entropy that crowding takes. Estimated vibrations come from a rule of ours, which turns a gas's rigid motions into soft vibrations and is fitted to calculated ones, so their prefactors are only typical ones. On 919 calculated states, most of them outside that fit, it misses the free energy's thermal part by 12% on average (about 13-fold in a rate at 280 °C), and by far more with bulky ligands, so it's shifted to match a like calculated state where there is one. Every site is taken to cover 0.2 nm², to match the calculated one, to ignore its neighbours and to trap each molecule that strikes it while it's empty. Desorption follows from that by detailed balance. “At once” marks a constant over kT/h, about 10¹³ s⁻¹, where this theory fails and no spread is given. A reaction's rate is how fast an unreacted site is converted for good, if that were its only reaction. A product can fall back until its by-product leaves, or until a further step uses it up, which is assumed to take a second. Only the time that a site spends unreacted is counted, so a rate can exceed that step's. A layer's group that leaves as a molecule counts as lost only once it's in the gas. An H atom that splits off an arriving molecule on a metal is assumed not to return. The rate includes the wait for a molecule, so it can't exceed the collisions, and methods that all reach that limit may still differ on the barrier. Tunnelling, other conformers and a weakly bound molecule's free gliding are left out, so the spread isn't the whole error. These are single steps on an ideal face, and not rates of growth.", "celsius": [150, 250, 350], "pressures_Pa": {"precursor": 10, "inhibitor": 100, "co-reactant": 100}}, "surfaces": {"Cu(111)": {"is": "bare Cu(111)", "work_function_eV": {"r²SCAN+rVV10": 4.93}}, "Si₂N₂O": {"is": "amorphous Si₂N₂O with 1.7 NH₂, 3.4 OH and 3.4 NH per nm²", "note": "This is one patch of 1.2 nm² of one glass, whose sites differ from each other and from other patches'. Its top has tetrahedra that share an edge, which may be unusually reactive.", "slab's_band_edges_from_the_vacuum_eV": {"r²SCAN+rVV10": {"highest_filled": -5.58, "lowest_empty": -1.13}, "HSE06-D3(BJ)": {"highest_filled": -6.24, "lowest_empty": -1.03}}}}, "precursor_on_the_clean_surfaces": {"Cu(111)": {"cell": "0.88 nm², 64 atoms before the gas, 4×4 k-points and 510 eV", "whole_molecule": {"held_by": "4 bonds between its Hf and the face's Cu and 3 bonds between its Cl and the face's Cu", "shortest_distances_Å": {"its Hf to the face's Cu": 2.51, "its Cl to the face's Cu": 2.43}, "its_most_stretched_bond": "Hf–Cl, by 8%", "bader_charge_of_the_bound_molecule_e": -0.3, "binding_energy_eV": {"r²SCAN+rVV10": -1.24, "rev-vdW-DF2": -0.72, "optB88-vdW": -0.78, "spread": "0.52 eV (42%)"}, "vibrations": "calculated", "desorption": {"log10_prefactor_per_second_at_250_C": 16.5, "log10_rate_constant_per_second": {"r²SCAN+rVV10": [3.0, 5.6, 7.4], "rev-vdW-DF2": [9.2, 10.6, 11.6], "optB88-vdW": [8.5, 10.1, 11.1], "spread": [6.2, 5.0, 4.2]}}}, "fastest_reaction_by_r²SCAN+rVV10_at_250_C": {"equation": "HfCl₄ → HfCl₃* + Cl*", "doubts": ["Some of these results are doubtful; see the notes after them."], "sort": "scission of its Hf–Cl bond", "lengths_at_its_top_Å": {"Hf–Cl, parting": 2.95}, "bader_charge_of_the_gas's_atoms_at_its_end_e": -0.21, "reaction_energy_eV": {"r²SCAN+rVV10": -1.19, "rev-vdW-DF2": -0.71, "optB88-vdW": -0.77, "spread": "0.48 eV (40%)"}, "vibrations": "calculated", "log10_prefactor_per_second_at_250_C": 12.8, "notes_on_the_results": {"doubts": ["By r²SCAN+rVV10 at 250 °C its product mostly falls back, so its rate rests on the assumed further step, and would be higher if that is quicker, as when its parts move apart on the metal or one of them desorbs."]}}}, "Si₂N₂O": {"cell": "1.18 nm², 115 atoms before the gas, 1×1 k-points and 540 eV", "doubts": ["Some of these results are doubtful; see the notes after them."], "whole_molecule": {"held_by": "1 bond between its Hf and the face's O and 4 hydrogen bonds between its Cl and the face's H", "shortest_distances_Å": {"its Hf to the face's O": 1.91, "its Cl to the face's H": 2.24}, "its_most_stretched_bond": "Hf–Cl, by 8%", "bader_charge_of_the_bound_molecule_e": -0.22, "binding_energy_eV": {"r²SCAN+rVV10": -1.88, "rev-vdW-DF2": -1.67, "optB88-vdW": -1.88, "HSE06-D3(BJ)": -2.07, "ωB97M-V": -1.93, "spread": "0.40 eV (21%)"}, "vibrations": "calculated", "desorption": {"log10_prefactor_per_second_at_250_C": 17.8, "log10_rate_constant_per_second": {"r²SCAN+rVV10": [-3.0, 1.0, 3.7], "rev-vdW-DF2": [-0.5, 3.0, 5.4], "optB88-vdW": [-2.9, 1.0, 3.7], "HSE06-D3(BJ)": [-5.2, -0.8, 2.2], "ωB97M-V": [-3.6, 0.5, 3.3], "spread": [4.7, 3.8, 3.2]}}}, "fastest_reaction_by_r²SCAN+rVV10_at_250_C": {"equation": "O–H* + HfCl₄ → O–HfCl₃* + HCl", "doubts": ["Some of these results are doubtful; see the notes after them."], "sort": "exchange of its Cl with the face's O–H", "lengths_at_its_top_Å": {"O–H, parting": 3.38, "Hf–Cl, parting": 4.24, "Hf–O, forming": 1.92}, "reaction_energy_with_the_by_product_in_the_gas_eV": {"r²SCAN+rVV10": -0.35, "rev-vdW-DF2": -0.29, "optB88-vdW": -0.45, "HSE06-D3(BJ)": -0.54, "ωB97M-V": -0.47, "spread": "0.25 eV (71%)"}, "the_same_with_the_product_settled_to_a_lower_form_which_the_rates_do_not_use_eV": {"r²SCAN+rVV10": -0.76, "rev-vdW-DF2": -0.66, "optB88-vdW": -0.82, "HSE06-D3(BJ)": -0.92, "ωB97M-V": -0.86, "spread": "0.26 eV (34%)"}, "desorption_barrier_of_the_by_product_eV": {"r²SCAN+rVV10": 0.74, "rev-vdW-DF2": 0.66, "optB88-vdW": 0.71, "HSE06-D3(BJ)": 0.73, "ωB97M-V": 0.64, "spread": "0.10 eV (14%)"}, "vibrations": "calculated", "log10_prefactor_per_second_at_250_C": 12.5, "notes_on_the_results": {"doubts": ["Its saddle is very loose, or another motion's.", "At its path's end the HCl has given its proton to another atom, so its desorption energy includes its forming again."]}}, "other_reactions": [{"equation": "N–H* + HfCl₄ → N–HfCl₃* + HCl", "doubts": ["Some of these results are doubtful; see the notes after them."], "r²SCAN+rVV10": {"reaction_energy_with_the_by_product_in_the_gas_eV": -0.15}, "notes_on_the_results": {"doubts": ["Another proposed path, which might be lower, came to nothing in DFT.", "A path with a saddle 0.27 eV lower was passed over, for its poorer product or its other stages."]}}], "notes_on_the_results": {"doubts": ["One of the face's protons moved to, or well towards, another atom under the bound molecule. The binding includes that, and no barrier to it was searched for."]}}}, "inhibitor_on_the_clean_surfaces": {"Cu(111)": {"cell": "0.88 nm², 64 atoms before the gas, 4×4 k-points and 510 eV", "whole_molecule": {"held_by": "1 bond between its S and the face's Cu", "shortest_distances_Å": {"its S to the face's Cu": 2.34}, "bader_charge_of_the_bound_molecule_e": 0.05, "binding_energy_eV": {"r²SCAN+rVV10": -1.14, "rev-vdW-DF2": -0.9, "optB88-vdW": -1.0, "spread": "0.24 eV (21%)"}, "vibrations": "calculated", "desorption": {"log10_prefactor_per_second_at_250_C": 17.3, "log10_rate_constant_per_second": {"r²SCAN+rVV10": [4.6, 7.0, 8.7], "rev-vdW-DF2": [7.4, 9.3, 10.6], "optB88-vdW": [6.3, 8.4, 9.9], "spread": [2.8, 2.3, 1.9]}}}, "fastest_reaction_by_r²SCAN+rVV10_at_250_C": {"equation": "BuSH → SBu* + H*, by S–H scission", "doubts": ["Some of these results are doubtful; see the notes after them."], "sort": "scission of its S–H bond", "lengths_at_its_top_Å": {"S–H, parting": 1.67}, "bader_charge_of_the_gas's_atoms_at_its_end_e": -0.68, "reaction_energy_eV": {"r²SCAN+rVV10": -1.89, "rev-vdW-DF2": -1.42, "optB88-vdW": -1.44, "spread": "0.47 eV (25%)"}, "vibrations": "calculated", "log10_prefactor_per_second_at_250_C": 13.1, "notes_on_the_results": {"doubts": ["Its reaction energy is that of a lower form of the product, to which no way was calculated."]}}, "other_reactions": [{"equation": "BuSH → SH* + C₄H₉*", "doubts": ["Some of these results are doubtful; see the notes after them."], "r²SCAN+rVV10": {"reaction_energy_eV": -1.34}, "notes_on_the_results": {"doubts": ["At 250 °C its product mostly falls back.", "Its reaction energy is that of a lower form of the product, to which no way was calculated."]}}]}, "Si₂N₂O": {"cell": "1.18 nm², 115 atoms before the gas, 1×1 k-points and 540 eV", "whole_molecule": {"held_by": "1 hydrogen bond between its H and the face's N and 1 hydrogen bond between its S and the face's H", "shortest_distances_Å": {"its H to the face's N": 2.04, "its S to the face's H": 2.65}, "bader_charge_of_the_bound_molecule_e": -0.01, "binding_energy_eV": {"r²SCAN+rVV10": -0.73, "rev-vdW-DF2": -0.67, "optB88-vdW": -0.85, "HSE06-D3(BJ)": -0.8, "ωB97M-V": -0.73, "spread": "0.18 eV (25%)"}, "vibrations": "calculated", "desorption": {"log10_prefactor_per_second_at_250_C": 17.1, "log10_rate_constant_per_second": {"r²SCAN+rVV10": [9.5, 11.0, 12.0], "rev-vdW-DF2": [10.3, 11.6, 12.4], "optB88-vdW": [8.1, 9.8, 11.0], "HSE06-D3(BJ)": [8.7, 10.3, 11.4], "ωB97M-V": [9.6, 11.1, 12.0], "spread": [2.2, 1.8, 1.4]}}}, "fastest_reaction_by_r²SCAN+rVV10_at_250_C": {"equation": "NH₂* + BuSH → SBu* + NH₃", "sort": "condensation of its S–H with the face's N–H group", "lengths_at_its_top_Å": {"S–H, parting": 2.72, "H–N, forming": 1.01, "Si–S, forming": 2.16}, "desorption_barrier_of_the_by_product_eV": "The products lie under 0.1 eV higher apart than where the path ended, which may be a strained state.", "vibrations": "calculated", "log10_prefactor_per_second_at_250_C": 11.5}, "other_reactions": [{"equation": "BuSH → SBu* + H*, by S–H scission, opening one of the face's Si–N bonds", "r²SCAN+rVV10": {"reaction_energy_eV": -0.88}}, {"equation": "OH* + BuSH → SBu* + H₂O"}]}}, "inhibitor_layers": {"Cu(111)": {"form": "a layer of C₄H₉S from BuSH, held by S–Cu bonds (BuSH → C₄H₉S* + ½ H₂)", "molecules_in_the_cell": 9, "molecules_per_nm2": 6.1, "height_Å": 7.9, "bonds_to_the_face": {"S–Cu": {"for_each_molecule": 3.0, "mean_Å": 2.31}}, "share_of_the_face_hidden_from_above": 0.97, "widest_opening_from_above_Å": 0.4, "widest_opening_with_one_missing_Å": 2.2, "energy_of_adding_the_first_eV": {"r²SCAN+rVV10": -1.59, "rev-vdW-DF2": -1.2, "optB88-vdW": -1.23, "spread": "0.39 eV (25%)"}, "loss_by_heat": {"equation": "C₄H₉S* → C₄H₉* + S*", "doubts": ["Some of these results are doubtful; see the notes after them."], "reaction_energy_eV": {"r²SCAN+rVV10": 1.39, "rev-vdW-DF2": 1.29, "optB88-vdW": 1.25, "spread": "0.14 eV (10%)"}, "vibrations": "calculated and estimated", "log10_rate_of_crossing_its_top_per_molecule_per_second": {"r²SCAN+rVV10": [-5.1, -1.6, 0.7], "rev-vdW-DF2": [-3.7, -0.5, 1.7], "optB88-vdW": [-3.4, -0.3, 1.9], "spread": [1.7, 1.3, 1.2]}, "notes_on_the_results": {"doubts": ["By r²SCAN+rVV10 at 250 °C its product mostly falls back, so its rate of crossing is an upper limit on its decomposing by this path.", "In C₄H₉S* → C₄H₉* + S* nothing was followed to the gas. Its products lie where the path ended, which may be far above their lowest places. So the molecule may decompose nearly as fast as it crosses that top."]}}, "loss_by_H₂O": {"equation": "C₄H₉S* + H₂O → BuSH + OH*", "doubts": ["Some of these results are doubtful; see the notes after them."], "reaction_energy_with_the_by_product_in_the_gas_eV": {"r²SCAN+rVV10": 1.75, "rev-vdW-DF2": 1.65, "optB88-vdW": 1.76, "spread": "0.11 eV (6%)"}, "the_same_with_the_product_settled_to_a_lower_form_which_the_rates_do_not_use_eV": {"r²SCAN+rVV10": 1.51, "rev-vdW-DF2": 1.42, "optB88-vdW": 1.52, "spread": "0.10 eV (7%)"}, "vibrations": "calculated", "notes_on_the_results": {"doubts": ["A stretch of its way has no located saddle, and a higher one may lie there.", "This is of H₂O's binding. No bound state of the whole molecule was found."]}}}, "Si₂N₂O": {"form": "a layer of C₄H₉S from BuSH, held by S–Si bonds, in place of some of the face's NH₂ (BuSH + NH₂* → C₄H₉S* + NH₃)", "doubts": ["Some of these results are doubtful; see the notes after them."], "molecules_in_the_cell": 2, "molecules_per_nm2": 1.7, "height_Å": 3.6, "bonds_to_the_face": {"S–Si": {"for_each_molecule": 1.0, "mean_Å": 2.1}}, "share_of_the_face_hidden_from_above": 0.57, "widest_opening_from_above_Å": 5.3, "widest_opening_with_one_missing_Å": 7.0, "face's_protons_left_in_the_cell": {"N–H": 4, "O–H": 4}, "energy_of_adding_the_first_eV": {"r²SCAN+rVV10": -0.38, "rev-vdW-DF2": -0.35, "optB88-vdW": -0.48, "HSE06-D3(BJ)": -0.49, "ωB97M-V": -0.4, "spread": "0.14 eV (37%)"}, "notes_on_the_results": {"doubts": ["By r²SCAN+rVV10 this form wouldn't be taken up in 100 s at 100 Pa and then stay for a second, between 100 and 300 °C, so the layer may not form.", "The layer that we call full hides 57% of the face, not counting the face's own groups, and has an opening 5.3 Å wide. Molecules in another form might fill that."]}}}, "precursor_on_a_full_layer": {"Cu(111)": {"note": "These take the layer as given, though r²SCAN+rVV10 doesn't show it to stay at 350 °C.", "cell": "1.48 nm², with 234 atoms in the slab and its layer, 2×2 k-points and a cutoff of 510 eV", "whole_molecule": {"held_by": "no bond or hydrogen bond, going by distances", "shortest_distances_Å": {"its Hf to an inhibitor's H": 2.91}, "height_of_its_Hf_above_the_undisturbed_layer's_highest_heavy_atom_Å": 3.7, "bader_charge_of_the_bound_molecule_e": -0.02, "binding_energy_eV": {"r²SCAN+rVV10": -0.3, "rev-vdW-DF2": -0.29, "optB88-vdW": -0.44, "spread": "0.15 eV (50%)"}, "vibrations": "estimated", "desorption": {"log10_rate_constant_per_second": {"r²SCAN+rVV10": ["at once", "at once", "at once"], "rev-vdW-DF2": ["at once", "at once", "at once"], "optB88-vdW": [12.5, "at once", "at once"]}}}, "fastest_reaction_by_r²SCAN+rVV10_at_250_C": {"equation": "HfCl₄ → HfCl₃* + Cl*", "doubts": ["Its way in between the inhibitors wasn't followed all the way from the gas, and may have a higher point.", "Some of these results are doubtful; see the notes after them."], "sort": "scission of its Hf–Cl bond", "lengths_at_its_top_Å": {"Hf–Cl, parting": 3.44}, "vibrations": "from the clean face and estimated", "log10_prefactor_per_second_at_250_C": 12.7, "notes_on_the_results": {"doubts": ["Its product is a neutral HfC₄H₉SCl₃ with no bond to the face or the layer, which could desorb. That wasn't calculated, so its rate isn't that of anything's staying, and leaves out any escape before that product falls back.", "The search moved inhibitors by up to 2.3 Å across the face, and the energies include that. No barrier to those moves was calculated, so the layer may block more than this shows.", "Other bonds changed too, or an inhibitor was pushed up, and the energies include that."]}}}, "Si₂N₂O": "It wasn't calculated, since this layer isn't shown to stay at any of these temperatures, by any of the methods."}, "precursor_on_a_layer_with_one_molecule_missing": {"Cu(111)": {"note": "These take the layer as given, though r²SCAN+rVV10 doesn't show it to stay at 350 °C.", "cell": "1.48 nm², with 220 atoms in the slab and its layer, 2×2 k-points and a cutoff of 510 eV", "not_searched": ["The products of scission of its Hf–Cl bond didn't keep their bonds as DFT relaxed them."], "whole_molecule": {"held_by": "no bond or hydrogen bond, going by distances", "shortest_distances_Å": {"its Hf to an inhibitor's H": 3.04}, "height_of_its_Hf_above_the_undisturbed_layer's_highest_heavy_atom_Å": 1.5, "bader_charge_of_the_bound_molecule_e": 0.01, "binding_energy_eV": {"r²SCAN+rVV10": -0.52, "rev-vdW-DF2": -0.45, "optB88-vdW": -0.69, "spread": "0.24 eV (46%)"}, "vibrations": "estimated", "desorption": {"log10_prefactor_per_second_at_250_C": 16.5, "log10_rate_constant_per_second": {"r²SCAN+rVV10": [11.6, 12.6, "at once"], "rev-vdW-DF2": [12.4, "at once", "at once"], "optB88-vdW": [9.6, 10.9, 11.8], "spread": [2.8, null, null]}}}}, "Si₂N₂O": "It wasn't calculated, since this layer isn't shown to stay at any of these temperatures, by any of the methods."}, "comparison": {"about": "These are calculated steps on ideal slabs, and no forecast of whether or where a film grows, even where the methods agree. A rule that we built on such steps called 22 of 50 published cases of selective deposition rightly (44%), where always saying “no selectivity” gets 25. What follows comes from the same states as the rates above. The precursor's uptake is how often an empty site gains it for at least a second. Where the bound molecule stays that long, every collision is assumed to count, less any that a calculated saddle before that state turns back. Otherwise it's the collisions times the chance of its likeliest reaction that leaves its central atom there. It has a range where a product can fall back or carry that atom off, or where the whole molecule, if it ignored its neighbours, would fill most sites but leaves within a second, as the further step that uses that state up takes a second or no time. Where r²SCAN+rVV10 has a by-product leave within that second, its calculated exit is the further step, and gives no range. By our own criterion the inhibitor stays where a lone molecule takes the layer's form within 100 s at 100 Pa, and then can't return to the gas within a second. A form that loses an H to a metal, or an acidic one to a bare metallic nitride's N or a metal's adsorbed O (whose hop to the metal is assumed), stays instead unless it's over 0.2 eV uphill in free energy, with that H adsorbed or gone as H₂ at 0.1 Pa, and always where we lack the H's energy. The layer is then taken to be complete, unless heat removes one of its molecules, or takes one over the top of a scission on a metal (other than a β hydrogen's), within a second, which may only thin it, and the precursor then has no rate. Nor has it where a form that wouldn't last crosses such a top, or loses one of two fragments other than H, sooner than it returns to the gas. Otherwise, where no form stays the surface is taken to be clean, though a few molecules may still break there, and where only another form does, whose layer wasn't calculated, the precursor has no rate. A layer is full by our own cut-off on what a further molecule gains, and a missing molecule's site is as it was before the inhibitor came. Further bonds, cross-links and reactions of a molecule's leftover ligands are left out, and only a few sorts of loss were searched. A form that has given off a by-product is assumed not to return, though on a hydroxylated oxide it might, by taking a neighbouring OH's proton.", "the_inhibitor's_fate": {"Cu(111)": {"r²SCAN+rVV10": ["stays", "stays", "may decompose"], "rev-vdW-DF2": ["stays", "stays", "may decompose"], "optB88-vdW": ["stays", "stays", "thins or decomposes"]}, "Si₂N₂O": {"r²SCAN+rVV10": ["reacts too slowly to stay", "reacts too slowly to stay", "reacts too slowly to stay"], "rev-vdW-DF2": ["reacts too slowly to stay", "reacts too slowly to stay", "reacts too slowly to stay"], "optB88-vdW": ["reacts too slowly to stay", "reacts too slowly to stay", "reacts too slowly to stay"], "HSE06-D3(BJ)": ["reacts too slowly to stay", "reacts too slowly to stay", "reacts too slowly to stay"], "ωB97M-V": ["reacts too slowly to stay", "reacts too slowly to stay", "reacts too slowly to stay"]}}, "log10_of_the_precursor's_uptake_on_Cu(111)_over_that_on_Si₂N₂O": {"without the inhibitor": {"r²SCAN+rVV10": ["-3.0 to 0.0", "-5.5 to 0.0", "-7.1 to 0.1"], "rev-vdW-DF2": ["-8.8 to 0.0", "-10.1 to 0.1", "-10.7 to 0.3"], "optB88-vdW": ["-8.1 to 0.0", "-9.6 to 0.0", "-10.6 to 0.0"], "spread": [5.8, 4.6, 3.6]}}, "at_250_C": {"the inhibitor": "By r²SCAN+rVV10, on Cu(111) the inhibitor stays, and on Si₂N₂O it reacts too slowly to stay. On Cu(111) heat breaks up a better-held molecule of the layer in very roughly 10^2 s (C₄H₉S* → C₄H₉* + S*, +1.4 eV), though its fragments lie so high, where its path ended, that they would nearly always rejoin. What that leaves can differ from the calculated gap.", "without the inhibitor": "By r²SCAN+rVV10, on Cu(111) the precursor is taken up by reacting (HfCl₄ → HfCl₃* + Cl*), at about 10^-1 s⁻¹, or at about 10^4 s⁻¹ if that product, which can fall back, is used up at once. On Si₂N₂O the precursor is taken up by reacting (O–H* + HfCl₄ → O–HfCl₃* + HCl), at about 10^4 s⁻¹. On Si₂N₂O that uptake is an empty site's, but most sites hold the whole molecule, and so react at about 10^3 s⁻¹. Its calculated uptake is left undecided between the two by all 3 methods."}}, "run_times": {"about": "Measured hours of all the calculations that this pair draws on, most of which other records share. A card is a GPU.", "programs": ["dft", "dft", "PET-MAD-S 1.6.0", "dft-python", "simple-dftd3 1.7"], "r²SCAN+rVV10": {"core_hours": 1161.7}, "rev-vdW-DF2": {"core_hours": 182.7}, "optB88-vdW": {"core_hours": 185.05}, "HSE06-D3(BJ)": {"core_hours": 64.14}, "ωB97M-V": {"core_hours": 201.77, "card_hours": 0.01}, "searches, and other runs": {"core_hours": 907.28, "card_hours": 0.28}}}